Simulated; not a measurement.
{"formula": "Cu3VS4", "space_group": "P-43m", "property": "relaxed structure and ground state", "method": {"name": "r²SCAN+D4", "program": "dft", "in_general": "The crystal is relaxed with density functional theory in a plane-wave PAW code, using r²SCAN+D4, with spin. That is r²SCAN, a meta-GGA functional, with the D4 correction for dispersion forces. DFT starts from a learned potential's guess (PET-MAD or PET-OMat) where that lies near the starting structure, and from the starting structure too where the guess goes far. A few collinear magnetic orders are tried wherever a moment survives, and the relaxation keeps the starting symmetry unless such an order lowers it. All this is at 0 K, for perfectly ordered crystals, without zero-point energy, spin–orbit coupling or a Hubbard U. D4 adds an attraction between pairs of atoms, whose strength goes by their elements, their numbers of neighbours and their estimated charges, and a term for triples. For many elements the pairs' strength can change abruptly with the number of neighbours, which put steps of up to 40 meV per atom in the energies of their measured crystals as we scaled the cells. Such steps turned up with Be, Na, Mg, K, Ca, Cr, Mn, Fe, Co, Ni, Rb, Sr, Tc, Ru, Pd, In, Sn, Cs, Ba, Eu, Re, Os, Tl and Pb, though seldom with some of them. Smaller ones, of up to about 7 meV per atom, also turned up with some of the other elements, most often Mo and W."}, "structure": {"cell": {"a": 5.342}, "sites": [["Cu", "3c", 0, 0.5, 0.5], ["V", "1b", 0.5, 0.5, 0.5], ["S", "4e", 0.2618, 0.2618, 0.2618]], "relaxed_in": "r²SCAN+D4", "starting_structure": "a measured one from the Crystallography Open Database", "before_relaxation": {"space_group": "P-43m", "cell": {"a": 5.391}, "sites": [["Cu", "3c", 0, 0.5, 0.5], ["V", "1b", 0.5, 0.5, 0.5], ["S", "4e", 0.2628, 0.2628, 0.2628]]}}, "values": {"volume_Å3_per_atom": 19.06, "density_g_per_cm3": 4.03, "formation_energy_eV_per_atom": -0.704, "band_gap_eV": 1.2, "least_direct_gap_eV": 1.55, "magnetic_order": "none"}, "measured": ["Measured at an unlisted temperature: a = 5.391 Å (Trojer, American Mineralogist 51, 890, 1966; COD 9000142). The relaxed volume is 2.7% smaller. In the measured cell, the relaxed fractional coordinates put every atom within 0.01 Å of its measured place."], "notes_on_the_results": {"notes": ["Relaxed Cu₃VS₄: space group P-43m, 8 atoms in the primitive cell, 19.06 Å³ per atom, 4.03 g/cm³", "Neighbours: Cu has 4 S at 2.28 Å and 2 V at 2.67 Å [CuS₄ tetrahedron, angles 104 to 112°]. V has 4 S at 2.20 Å and 6 Cu at 2.67 Å [VS₄ tetrahedron]. S has 1 V at 2.20 Å and 3 Cu at 2.28 Å. The shortest Cu–Cu distance is 3.78 Å.", "Formation energy: −0.704 eV per atom, from fcc Cu (space group Fm-3m), bcc V (space group Im-3m) and orthorhombic S₈ (space group Fddd).", "Magnetism: no moments survive from a start with parallel spins.", "Band gap (r²SCAN+D4): 1.20 eV, indirect, from R to X. The least direct gap is 1.55 eV, at a point near k = (0.5, 0.5, 0.2). Here k is in the reciprocal axes of the conventional cell."]}, "run_times": {"this_calculation": ["r²SCAN+D4 single point, 2 runs (8 atoms): 4 s (256 k-points) and 9 s (54 k-points, spin-polarised) on 4 vCPUs (AMD EPYC).", "r²SCAN+D4 relaxation (8 atoms, 54 k-points, 4 steps): 9 s on 4 vCPUs (AMD EPYC).", "r²SCAN+D4 single point with band energies, 3 runs (8 atoms, 54 k-points): from 3 s (bands at 7 k-points) to 7 s (bands at 36 k-points) on 4 vCPUs (AMD EPYC), summing to 16 s.", "Together these used 2.5 vCPU-minutes."]}}